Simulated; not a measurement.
{"formula": "Ag4P2S7", "space_group": "C2/c", "property": "point defect", "of": {"defect": "Li on Ag's site", "site": ["Ag", "8f", 0.2421, 0.2084, 0.662]}, "method": {"name": "HSE06 supercell at one k-point, with the atoms held where r²SCAN left them after a search in PBEsol, and corrected for its size", "program": "VASP 6.6.1, with our DFT code for the band gap and the permittivities, and pydefect 0.10.1 for the correction"}, "notes": ["An electron that might trap itself beside it wasn't sought. This Li has its usual valence at a charge of 0, so at −2 the last electrons may be trapped on the host's atoms beside it. Only the nearest neighbours are listed, so longer bonds may be left out.", "The remaining notes are on the crystal's structure and ground state.", "r²SCAN puts Cu's and Ag's filled d levels too high, so such a compound's gap is typically 0.6 to 1.1 eV too narrow, and can close."], "caution": "Some of these results are doubtful; see the notes after them.", "structure": {"cell": {"a": 10.881, "b": 6.547, "c": 16.333, "beta": 106.73}, "sites": [["Ag", "8f", 0.0394, 0.2153, 0.0538], ["Ag", "8f", 0.2421, 0.2084, 0.662], ["P", "8f", 0.1088, 0.1779, 0.8567], ["S", "4e", 0, -0.0024, 0.25], ["S", "8f", 0.0047, 0.3654, 0.5993], ["S", "8f", 0.1731, 0.064, 0.4359], ["S", "8f", 0.2439, 0.1786, 0.1766]], "relaxed_in": "r²SCAN", "starting_structure": "a measured one from the Crystallography Open Database"}, "values": {"host_band_gap_eV": 2.9, "stable_charges": [0, -2], "transition_levels": [{"charges": "0/-2", "above_valence_band_eV": 2.26, "below_conduction_band_eV": 0.64}]}, "ground_state": {"method": "r²SCAN", "program": "our DFT code", "energy_above_hull_meV_per_atom": 0, "magnetic_order": "none"}, "notes_on_the_results": {"notes": ["Charges from +2 to −2 were calculated, in a supercell of 78 atoms whose images lie 10.9 Å apart. There, at one mean-value k-point, away from Γ, VASP relaxed 18 defect structures with PBEsol, and then, with r²SCAN, the best at each charge that the defect held. A relaxation stops, often at its first step in the second functional, once it is predicted to gain under 4 meV more in the first or 8 meV in the second, and that gain is counted. One that runs out of steps may have up to 50 meV left. The size correction (after Kumagai and Oba) uses a static permittivity of 8.6 to 11.7 by axis. Of two sites it is on the one that is lowest at a charge of 0, by 0.05 eV in PBEsol. Its other charges were started only there, and on another site its levels may differ.", "VASP then ran HSE06 on three of the defect's structures and on the perfect cell, with the atoms held. Those are the states that were stable in r²SCAN or might become so, and the hybrid hasn't tested any other charge. The valence-band top is the perfect cell's highest level, moved by r²SCAN's step from its k-point to the true top, and the gap of 2.9 eV is HSE06's by our DFT code.", "As the Fermi level rises through the gap, the defect's charge goes from 0 to −2. (0/−2) lies 2.26 eV above the valence-band top and 0.64 eV below the conduction-band bottom. It takes more than one electron at once (negative U), and there the charge −1 lies 0.40 eV higher. No positive state was found to be stable in the gap.", "Counting from the valence-band top, the study from r²SCAN's energies, in the same gap, has (0/−2) at 2.19 eV.", "At a charge of 0, it has 4 S at 2.55 to 2.64 Å, where Ag had 4 S at 2.54 to 2.70 Å. At a charge of −2, it has 4 S at 2.47 to 2.63 Å, where Ag had 4 S at 2.54 to 2.70 Å, and lies 0.5 Å off the site, and 2 S atoms have moved 0.9 to 1.1 Å off their sites.", "At a charge of −2 at least one starting structure didn't settle, or rearranged the whole cell, and is left out.", "In the study in r²SCAN, but for the move of the conduction-band bottom to HSE06's, the last electron at a charge of −2 is bound hardly more deeply, if at all, than one that traps itself in the perfect crystal, which gains 0.54 eV with its self-interaction avoided. So it may belong or pass to the host, and that charge may not be stable. HSE06 often makes so wide a gap too narrow, by a few tenths of an eV or, in the widest, by over 2 eV, so levels may lie further from one edge or both than is given, and one just inside the true gap may be missed."], "on_the_method": {"known_error": "This sort of defect wasn't checked systematically, but donors' levels deeper than 0.1 eV were 0.3 eV from measured ones on average, and anion vacancies' 0.5 eV."}}, "run_times": {"this_property": ["Our DFT code, r²SCAN single point (26 atoms, 15 k-points): 15 s on 4 vCPUs (AMD EPYC).", "Our DFT code, HSE06 single point with band energies (26 atoms, 15 k-points, bands at 2 k-points): 4.5 min on 16 vCPUs (AMD EPYC).", "Our DFT code, r²SCAN single point with band energies (26 atoms, 36 k-points, bands at 4 k-points): 11 s on 16 vCPUs (AMD EPYC).", "Our DFT code, r²SCAN DFPT Γ-point phonons, permittivity and Born charges with their ground state (26 atoms, 32 k-points, further k-points of its own for the field's response): 2.5 min on 16 vCPUs (AMD EPYC).", "pydefect, finite-size charge corrections, 17 runs: 2 to 3 s each on 4 vCPUs, summing to 39 s.", "Its runs, timed or not, include those on the perfect crystal, and the semilocal search for the defect's structures."]}}